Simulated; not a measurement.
{"material": "amorphous B₂Sr₂O₅ on GaN", "family": "amorphous insulators on GaN and silicon carbide", "design": {"channel": "GaN", "host": "Sr", "guest": "B", "share": 0.5, "nitrogen": 0}, "what": "one periodic stack of amorphous B₂Sr₂O₅ and GaN(0001), with two interfaces", "formula": "Ga120Sr26B26H18N120O74", "method": "Quenched from the melt with the learned potential PET-MAD, and partly relaxed in r²SCAN with the channel's inner planes held. The barriers use this stack's line-up, HSE06 edges for the channel, and dielectric-dependent PBE0 edges for the vibrating glass. The channel is two mirrored halves, whose backs are capped with hydrogen and face each other across a gap.", "check_against_measurements": {"summary": "Barriers for holes were compared with 18 photoemission values from three groups, mostly of simple oxides on GaN. A change of insulator within one group's values was 0.63 eV off, against 1.03 eV for predicting no change, but among the metal oxides alone it was hardly better than predicting no change. Barriers for electrons failed the same check (1.6 eV off, no better than no change), and oxynitrides, the interface's own dipole and the other properties are unchecked.", "properties": {"barrier for holes": {"bar": "missed, with an error in a change of 0.63 eV, where 0.5 was allowed and predicting no change gives 1.03", "least_change_taken_as_resolved": "0.65 eV"}}, "failed": {"barrier for electrons": "an error in a change of 1.63 eV, against a bar of 0.50 and 1.60 for predicting no change"}}, "known_limit": "Against 12 measured cases on GaN and SiC, ten of this method's conduction edges were within about 0.8 eV, as often high as low. MgO's was about 3 eV too low, and that of an oxide of Al and Ti 1.5 eV too high. So a change in the barrier for electrons between insulators was no better than predicting none.", "caveats": ["By our own rule, a cell is partly crystallised if its cations' strongest Bragg peak is over half a perfect crystal's. Glassy ones have 0.15 to 0.4 of it, and some lie between.", "The hybrid's gaps of these glasses can miss those of real films by about 2 eV either way. Silica's is 9.9 eV against a measured 8.9 (Afanas'ev and Stesmans, 2000), and MgO's barriers on GaN are 2.3 eV for holes and 0.1 for electrons, against a measured 1.2 and 2.8 (Supardan and colleagues, 2019)."], "quench_ps": 13.8, "partly_crystallised": false, "strongest_bragg_peak_of_the_cations": 0.178, "barriers_ev": {"electrons": 2.21, "holes": 1.368}, "r2scan_gap_at_one_k_point_ev": 1.743, "largest_force_left_ev_angstrom": 0.277, "structure_from_learned_potential": {"lattice_angstrom": [[9.567, 5.524, 0.0], [-9.567, 5.524, 0.0], [0.0, 0.0, 48.296]], "sites_fractional": [["Ga", 0.0054, 0.5016, 0.5749], ["Ga", 0.1695, 0.8415, 0.5825], ["Ga", 0.0058, 0.0005, 0.5785], ["Ga", 0.173, 0.338, 0.583], ["Ga", 0.3473, 0.6749, 0.5864], ["Ga", 0.3398, 0.172, 0.58], ["Ga", 0.5012, 0.496, 0.5811], ["Ga", 0.6748, 0.8322, 0.5804], ["Ga", 0.5076, 0.0062, 0.5819], ["Ga", 0.6705, 0.3281, 0.5788], ["Ga", 0.835, 0.668, 0.5783], ["Ga", 0.8298, 0.1645, 0.5818], ["N", 0.1742, 0.6727, 0.5707], ["N", 0.338, 0.0022, 0.5683], ["N", 0.1718, 0.171, 0.5675], ["N", 0.3384, 0.5059, 0.5689], ["N", 0.5089, 0.8386, 0.569], ["N", 0.5073, 0.335, 0.5665], ["N", 0.6654, 0.6628, 0.5669], ["N", 0.8387, 0.0026, 0.5678], ["N", 0.6699, 0.1644, 0.5654], ["N", 0.8376, 0.5014, 0.5673], ["N", 0.0031, 0.8321, 0.5663], ["N", 0.0005, 0.3317, 0.5684], ["Ga", 0.1705, 0.6699, 0.5278], ["Ga", 0.3347, 0.0007, 0.5277], ["Ga", 0.1679, 0.168, 0.5272], ["Ga", 0.3341, 0.5014, 0.5283], ["Ga", 0.5009, 0.8341, 0.5282], ["Ga", 0.5006, 0.3338, 0.5267], ["Ga", 0.6652, 0.6658, 0.5268], ["Ga", 0.8335, 0.0004, 0.5273], ["Ga", 0.6667, 0.1654, 0.5264], ["Ga", 0.8326, 0.4998, 0.5262], ["Ga", 0.0011, 0.8334, 0.5265], ["Ga", 0.9999, 0.3308, 0.5271], ["N", 0.0, 0.5, 0.5139], ["N", 0.1667, 0.8333, 0.5139], ["N", 0.0, 0.0, 0.5139], ["N", 0.1667, 0.3333, 0.5139], ["N", 0.3333, 0.6667, 0.5139], ["N", 0.3333, 0.1667, 0.5139], ["N", 0.5, 0.5, 0.5139], ["N", 0.6667, 0.8333, 0.5139], ["N", 0.5, 0.0, 0.5139], ["N", 0.6667, 0.3333, 0.5139], ["N", 0.8333, 0.6667, 0.5139], ["N", 0.8333, 0.1667, 0.5139], ["Ga", 0.0, 0.5, 0.4734], ["Ga", 0.1667, 0.8333, 0.4734], ["Ga", 0.0, 0.0, 0.4734], ["Ga", 0.1667, 0.3333, 0.4734], ["Ga", 0.3333, 0.6667, 0.4734], ["Ga", 0.3333, 0.1667, 0.4734], ["Ga", 0.5, 0.5, 0.4734], ["Ga", 0.6667, 0.8333, 0.4734], ["Ga", 0.5, 0.0, 0.4734], ["Ga", 0.6667, 0.3333, 0.4734], ["Ga", 0.8333, 0.6667, 0.4734], ["Ga", 0.8333, 0.1667, 0.4734], ["N", 0.1667, 0.6667, 0.4601], ["N", 0.3333, 1.0, 0.4601], ["N", 0.1667, 0.1667, 0.4601], ["N", 0.3333, 0.5, 0.4601], ["N", 0.5, 0.8333, 0.4601], ["N", 0.5, 0.3333, 0.4601], ["N", 0.6667, 0.6667, 0.4601], ["N", 0.8333, 1.0, 0.4601], ["N", 0.6667, 0.1667, 0.4601], ["N", 0.8333, 0.5, 0.4601], ["N", 0.0, 0.8333, 0.4601], ["N", 1.0, 0.3333, 0.4601], ["Ga", 0.1667, 0.6667, 0.4196], ["Ga", 0.3333, 1.0, 0.4196], ["Ga", 0.1667, 0.1667, 0.4196], ["Ga", 0.3333, 0.5, 0.4196], ["Ga", 0.5, 0.8333, 0.4196], ["Ga", 0.5, 0.3333, 0.4196], ["Ga", 0.6667, 0.6667, 0.4196], ["Ga", 0.8333, 1.0, 0.4196], ["Ga", 0.6667, 0.1667, 0.4196], ["Ga", 0.8333, 0.5, 0.4196], ["Ga", 0.0, 0.8333, 0.4196], ["Ga", 1.0, 0.3333, 0.4196], ["N", 0.0, 0.5, 0.4064], ["N", 0.1667, 0.8333, 0.4064], ["N", 0.0, 0.0, 0.4064], ["N", 0.1667, 0.3333, 0.4064], ["N", 0.3333, 0.6667, 0.4064], ["N", 0.3333, 0.1667, 0.4064], ["N", 0.5, 0.5, 0.4064], ["N", 0.6667, 0.8333, 0.4064], ["N", 0.5, 0.0, 0.4064], ["N", 0.6667, 0.3333, 0.4064], ["N", 0.8333, 0.6667, 0.4064], ["N", 0.8333, 0.1667, 0.4064], ["Ga", 0.0, 0.5, 0.3658], ["Ga", 0.1667, 0.8333, 0.3658], ["Ga", 0.0, 0.0, 0.3658], ["Ga", 0.1667, 0.3333, 0.3658], ["Ga", 0.3333, 0.6667, 0.3658], ["Ga", 0.3333, 0.1667, 0.3658], ["Ga", 0.5, 0.5, 0.3658], ["Ga", 0.6667, 0.8333, 0.3658], ["Ga", 0.5, 0.0, 0.3658], ["Ga", 0.6667, 0.3333, 0.3658], ["Ga", 0.8333, 0.6667, 0.3658], ["Ga", 0.8333, 0.1667, 0.3658], ["N", 0.1667, 0.6667, 0.3526], ["N", 0.3333, 1.0, 0.3526], ["N", 0.1667, 0.1667, 0.3526], ["N", 0.3333, 0.5, 0.3526], ["N", 0.5, 0.8333, 0.3526], ["N", 0.5, 0.3333, 0.3526], ["N", 0.6667, 0.6667, 0.3526], ["N", 0.8333, 1.0, 0.3526], ["N", 0.6667, 0.1667, 0.3526], ["N", 0.8333, 0.5, 0.3526], ["N", 0.0, 0.8333, 0.3526], ["N", 1.0, 0.3333, 0.3526], ["H", 0.3333, 1.0, 0.3315], ["H", 0.1667, 0.1667, 0.3315], ["H", 0.3333, 0.5, 0.3315], ["H", 0.5, 0.8333, 0.3315], ["H", 0.6667, 0.6667, 0.3315], ["H", 0.6667, 0.1667, 0.3315], ["H", 0.8333, 0.5, 0.3315], ["H", 0.0, 0.8333, 0.3315], ["H", 1.0, 0.3333, 0.3315], ["Ga", 0.9975, 0.4956, 0.0003], ["Ga", 0.1665, 0.8317, 0.9983], ["Ga", 0.0024, 0.0002, 0.0006], ["Ga", 0.1591, 0.3347, 0.0001], ["Ga", 0.3332, 0.6675, 0.9997], ["Ga", 0.3302, 0.1657, 0.0078], ["Ga", 0.4942, 0.4917, 0.9999], ["Ga", 0.6675, 0.8287, 0.0004], ["Ga", 0.502, 0.0002, 0.9999], ["Ga", 0.6655, 0.3359, 0.0016], ["Ga", 0.8309, 0.6665, 0.9999], ["Ga", 0.8362, 0.1699, 0.9994], ["N", 0.1647, 0.6654, 0.0129], ["N", 0.3327, 0.9985, 0.0132], ["N", 0.1658, 0.1709, 0.0141], ["N", 0.3313, 0.4999, 0.0122], ["N", 0.5031, 0.8338, 0.0133], ["N", 0.4976, 0.3304, 0.0156], ["N", 0.6606, 0.6589, 0.0133], ["N", 0.834, 0.9999, 0.0125], ["N", 0.666, 0.167, 0.0123], ["N", 0.8333, 0.5022, 0.0131], ["N", 0.0021, 0.832, 0.013], ["N", 0.9964, 0.3322, 0.0154], ["Ga", 0.1662, 0.6661, 0.0534], ["Ga", 0.3331, 0.9977, 0.0544], ["Ga", 0.1648, 0.1676, 0.0548], ["Ga", 0.333, 0.5002, 0.0532], ["Ga", 0.5006, 0.833, 0.0537], ["Ga", 0.5013, 0.3347, 0.0554], ["Ga", 0.666, 0.6656, 0.0537], ["Ga", 0.8334, 0.0005, 0.0534], ["Ga", 0.6671, 0.1665, 0.0534], ["Ga", 0.8344, 0.5011, 0.0537], ["Ga", 0.0008, 0.8328, 0.0535], ["Ga", 0.9994, 0.3333, 0.0545], ["N", 0.0, 0.5, 0.067], ["N", 0.1667, 0.8333, 0.067], ["N", 0.0, 0.0, 0.067], ["N", 0.1667, 0.3333, 0.067], ["N", 0.3333, 0.6667, 0.067], ["N", 0.3333, 0.1667, 0.067], ["N", 0.5, 0.5, 0.067], ["N", 0.6667, 0.8333, 0.067], ["N", 0.5, 0.0, 0.067], ["N", 0.6667, 0.3333, 0.067], ["N", 0.8333, 0.6667, 0.067], ["N", 0.8333, 0.1667, 0.067], ["Ga", 0.0, 0.5, 0.1076], ["Ga", 0.1667, 0.8333, 0.1076], ["Ga", 0.0, 0.0, 0.1076], ["Ga", 0.1667, 0.3333, 0.1076], ["Ga", 0.3333, 0.6667, 0.1076], ["Ga", 0.3333, 0.1667, 0.1076], ["Ga", 0.5, 0.5, 0.1076], ["Ga", 0.6667, 0.8333, 0.1076], ["Ga", 0.5, 0.0, 0.1076], ["Ga", 0.6667, 0.3333, 0.1076], ["Ga", 0.8333, 0.6667, 0.1076], ["Ga", 0.8333, 0.1667, 0.1076], ["N", 0.1667, 0.6667, 0.1208], ["N", 0.3333, 1.0, 0.1208], ["N", 0.1667, 0.1667, 0.1208], ["N", 0.3333, 0.5, 0.1208], ["N", 0.5, 0.8333, 0.1208], ["N", 0.5, 0.3333, 0.1208], ["N", 0.6667, 0.6667, 0.1208], ["N", 0.8333, 1.0, 0.1208], ["N", 0.6667, 0.1667, 0.1208], ["N", 0.8333, 0.5, 0.1208], ["N", 0.0, 0.8333, 0.1208], ["N", 1.0, 0.3333, 0.1208], ["Ga", 0.1667, 0.6667, 0.1613], ["Ga", 0.3333, 1.0, 0.1613], ["Ga", 0.1667, 0.1667, 0.1613], ["Ga", 0.3333, 0.5, 0.1613], ["Ga", 0.5, 0.8333, 0.1613], ["Ga", 0.5, 0.3333, 0.1613], ["Ga", 0.6667, 0.6667, 0.1613], ["Ga", 0.8333, 1.0, 0.1613], ["Ga", 0.6667, 0.1667, 0.1613], ["Ga", 0.8333, 0.5, 0.1613], ["Ga", 0.0, 0.8333, 0.1613], ["Ga", 1.0, 0.3333, 0.1613], ["N", 0.0, 0.5, 0.1746], ["N", 0.1667, 0.8333, 0.1746], ["N", 0.0, 0.0, 0.1746], ["N", 0.1667, 0.3333, 0.1746], ["N", 0.3333, 0.6667, 0.1746], ["N", 0.3333, 0.1667, 0.1746], ["N", 0.5, 0.5, 0.1746], ["N", 0.6667, 0.8333, 0.1746], ["N", 0.5, 0.0, 0.1746], ["N", 0.6667, 0.3333, 0.1746], ["N", 0.8333, 0.6667, 0.1746], ["N", 0.8333, 0.1667, 0.1746], ["Ga", 0.0, 0.5, 0.2151], ["Ga", 0.1667, 0.8333, 0.2151], ["Ga", 0.0, 0.0, 0.2151], ["Ga", 0.1667, 0.3333, 0.2151], ["Ga", 0.3333, 0.6667, 0.2151], ["Ga", 0.3333, 0.1667, 0.2151], ["Ga", 0.5, 0.5, 0.2151], ["Ga", 0.6667, 0.8333, 0.2151], ["Ga", 0.5, 0.0, 0.2151], ["Ga", 0.6667, 0.3333, 0.2151], ["Ga", 0.8333, 0.6667, 0.2151], ["Ga", 0.8333, 0.1667, 0.2151], ["N", 0.1667, 0.6667, 0.2284], ["N", 0.3333, 1.0, 0.2284], ["N", 0.1667, 0.1667, 0.2284], ["N", 0.3333, 0.5, 0.2284], ["N", 0.5, 0.8333, 0.2284], ["N", 0.5, 0.3333, 0.2284], ["N", 0.6667, 0.6667, 0.2284], ["N", 0.8333, 1.0, 0.2284], ["N", 0.6667, 0.1667, 0.2284], ["N", 0.8333, 0.5, 0.2284], ["N", 0.0, 0.8333, 0.2284], ["N", 1.0, 0.3333, 0.2284], ["H", 0.3333, 1.0, 0.2495], ["H", 0.1667, 0.1667, 0.2495], ["H", 0.3333, 0.5, 0.2495], ["H", 0.5, 0.8333, 0.2495], ["H", 0.6667, 0.6667, 0.2495], ["H", 0.6667, 0.1667, 0.2495], ["H", 0.8333, 0.5, 0.2495], ["H", 0.0, 0.8333, 0.2495], ["H", 1.0, 0.3333, 0.2495], ["Sr", 0.0067, 0.1614, 0.6463], ["O", 0.6748, 0.1891, 0.6581], ["O", 0.9982, 0.3464, 0.9237], ["Sr", 0.3752, 0.0596, 0.6553], ["Sr", 0.7371, 0.4606, 0.6512], ["O", 0.0126, 0.9827, 0.6163], ["O", 0.3003, 0.0529, 0.7145], ["O", 0.0236, 0.2376, 0.8843], ["O", 0.2259, 0.4653, 0.8042], ["O", 0.4673, 0.2713, 0.9299], ["Sr", 0.3496, 0.0485, 0.904], ["B", 0.1034, 0.9547, 0.6309], ["O", 0.0252, 0.3067, 0.8272], ["O", 0.8531, 0.4495, 0.8516], ["B", 0.3759, 0.2375, 0.8593], ["O", 0.7926, 0.1704, 0.9005], ["B", 0.6902, 0.1708, 0.784], ["O", 0.7932, 0.1454, 0.6198], ["B", 0.6795, 0.1787, 0.6286], ["O", 0.4538, 0.4191, 0.9639], ["O", 0.1072, 0.9993, 0.7465], ["O", 0.8293, 0.8724, 0.7927], ["O", 0.882, 0.7642, 0.8296], ["B", 0.7558, 0.9657, 0.7064], ["O", 0.1169, 0.931, 0.8416], ["B", 0.3993, 0.7258, 0.8966], ["O", 0.7128, 0.2666, 0.7612], ["Sr", 0.5316, 0.694, 0.722], ["O", 0.9221, 0.4896, 0.7698], ["O", 0.7188, 0.8204, 0.6181], ["B", 0.8465, 0.8699, 0.8206], ["O", 0.2081, 0.6807, 0.6883], ["B", 0.1751, 0.3888, 0.7065], ["O", 0.3065, 0.7637, 0.8146], ["Sr", 0.9088, 0.0709, 0.7628], ["B", 0.246, 0.084, 0.7378], ["O", 0.3624, 0.9658, 0.7865], ["O", 0.1702, 0.3477, 0.6197], ["O", 0.1355, 0.7621, 0.7842], ["B", 0.4411, 0.3292, 0.6315], ["O", 0.1098, 0.3485, 0.6813], ["O", 0.5378, 0.051, 0.6194], ["O", 0.7057, 0.4713, 0.7785], ["B", 0.8046, 0.7997, 0.9526], ["O", 0.835, 0.7036, 0.9626], ["O", 0.6902, 0.217, 0.8096], ["Sr", 0.4799, 0.3361, 0.7109], ["O", 0.8881, 0.8901, 0.9312], ["O", 0.7508, 0.4305, 0.7058], ["O", 0.221, 0.8371, 0.9609], ["B", 0.7849, 0.7557, 0.6289], ["O", 0.6754, 0.0454, 0.7763], ["B", 0.1174, 0.3277, 0.8064], ["O", 0.3454, 0.7118, 0.9622], ["O", 0.1278, 0.0333, 0.9187], ["Sr", 0.6371, 0.9377, 0.9253], ["O", 0.7003, 0.8225, 0.9625], ["Sr", 0.238, 0.087, 0.7998], ["Sr", 0.4727, 0.9816, 0.7431], ["B", 0.9223, 0.5609, 0.8688], ["O", 0.1113, 0.2238, 0.79], ["O", 0.5546, 0.5494, 0.7956], ["Sr", 0.2559, 0.3131, 0.9254], ["O", 0.7004, 0.3078, 0.6152], ["Sr", 0.515, 0.778, 0.797], ["Sr", 0.017, 0.0222, 0.8747], ["B", 0.0962, 0.6055, 0.6751], ["O", 0.3656, 0.8257, 0.9084], ["O", 0.3332, 0.2047, 0.7523], ["O", 0.5647, 0.5169, 0.7471], ["O", 0.5005, 0.4608, 0.6195], ["B", 0.9362, 0.2463, 0.9027], ["O", 0.1282, 0.9996, 0.6576], ["B", 0.0306, 0.9795, 0.9386], ["Sr", 0.0657, 0.5577, 0.8159], ["Sr", 0.8057, 0.1694, 0.8472], ["O", 0.5712, 0.6937, 0.6721], ["O", 0.1172, 0.3336, 0.9635], ["O", 0.8052, 0.7585, 0.6583], ["Sr", 0.7668, 0.3601, 0.9242], ["O", 0.3196, 0.4441, 0.7087], ["Sr", 0.1419, 0.6225, 0.7414], ["B", 0.0107, 0.7987, 0.8418], ["O", 0.291, 0.586, 0.8937], ["B", 0.6022, 0.5132, 0.7735], ["O", 0.8569, 0.2041, 0.962], ["O", 0.172, 0.89, 0.6197], ["B", 0.3477, 0.8379, 0.9593], ["O", 0.4799, 0.2096, 0.8658], ["O", 0.8599, 0.052, 0.6881], ["O", 0.6258, 0.9549, 0.7059], ["B", 0.7967, 0.5683, 0.7082], ["O", 0.5338, 0.768, 0.8912], ["O", 0.9196, 0.558, 0.8966], ["Sr", 0.3297, 0.5136, 0.6523], ["O", 0.3853, 0.7094, 0.6227], ["O", 0.6961, 0.6024, 0.6952], ["B", 0.9876, 0.3306, 0.9545], ["B", 0.7837, 0.4093, 0.7686], ["O", 0.9834, 0.4601, 0.963], ["O", 0.0198, 0.6927, 0.8556], ["B", 0.5186, 0.3489, 0.9528], ["Sr", 0.1351, 0.6242, 0.9236], ["O", 0.9149, 0.671, 0.7196], ["Sr", 0.858, 0.2824, 0.6957], ["O", 0.9802, 0.5254, 0.6638], ["O", 0.0665, 0.0199, 0.9653], ["O", 0.3906, 0.731, 0.7532], ["Sr", 0.6268, 0.3852, 0.8283], ["O", 0.8242, 0.6704, 0.6165], ["O", 0.0981, 0.3806, 0.7301], ["O", 0.6388, 0.3611, 0.965], ["O", 0.3681, 0.2864, 0.8333], ["O", 0.3625, 0.2044, 0.6178], ["B", 0.2722, 0.8324, 0.7955], ["Sr", 0.2506, 0.4182, 0.8564], ["Sr", 0.3061, 0.4117, 0.7622], ["Sr", 0.0027, 0.911, 0.7002], ["O", 0.8314, 0.9516, 0.8393], ["O", 0.474, 0.9651, 0.9615], ["O", 0.2779, 0.2258, 0.8789], ["Sr", 0.9187, 0.7365, 0.7692], ["B", 0.6874, 0.6874, 0.6751], ["O", 0.7863, 0.8907, 0.7255], ["Sr", 0.6033, 0.9098, 0.6493], ["O", 0.465, 0.3232, 0.6592]]}, "structure_after_r2scan": {"lattice_angstrom": [[9.567, 5.524, 0.0], [-9.567, 5.524, 0.0], [0.0, 0.0, 48.296]], "sites_fractional": [["Ga", 0.0034, 0.5009, 0.5752], ["Ga", 0.1667, 0.8405, 0.5825], ["Ga", 0.0033, 0.9998, 0.5788], ["Ga", 0.1699, 0.3368, 0.5834], ["Ga", 0.3439, 0.6733, 0.5864], ["Ga", 0.337, 0.171, 0.5802], ["Ga", 0.4983, 0.4944, 0.5815], ["Ga", 0.672, 0.8305, 0.5806], ["Ga", 0.5046, 0.0049, 0.5817], ["Ga", 0.6687, 0.3278, 0.579], ["Ga", 0.8327, 0.6672, 0.5786], ["Ga", 0.8267, 0.1636, 0.5821], ["N", 0.1719, 0.6722, 0.5704], ["N", 0.3353, 0.0015, 0.5683], ["N", 0.1695, 0.1701, 0.5676], ["N", 0.3359, 0.5041, 0.569], ["N", 0.5068, 0.8375, 0.569], ["N", 0.5051, 0.3342, 0.5668], ["N", 0.6628, 0.6613, 0.567], ["N", 0.8359, 0.0014, 0.568], ["N", 0.6678, 0.1641, 0.5655], ["N", 0.8356, 0.5009, 0.5673], ["N", 0.0003, 0.8314, 0.5664], ["N", 0.9981, 0.3307, 0.5684], ["Ga", 0.1702, 0.6699, 0.5279], ["Ga", 0.3344, 0.0007, 0.5277], ["Ga", 0.1676, 0.168, 0.5274], ["Ga", 0.3337, 0.5011, 0.5285], ["Ga", 0.5008, 0.834, 0.5284], ["Ga", 0.5004, 0.3338, 0.5269], ["Ga", 0.6648, 0.6656, 0.5269], ["Ga", 0.8332, 0.0003, 0.5275], ["Ga", 0.6665, 0.1654, 0.5264], ["Ga", 0.8324, 0.4999, 0.5264], ["Ga", 0.0007, 0.8334, 0.5266], ["Ga", 0.9997, 0.3307, 0.5273], ["N", 0.0, 0.5, 0.5139], ["N", 0.1667, 0.8333, 0.5139], ["N", 0.0, 0.0, 0.5139], ["N", 0.1667, 0.3333, 0.5139], ["N", 0.3333, 0.6667, 0.5139], ["N", 0.3333, 0.1667, 0.5139], ["N", 0.5, 0.5, 0.5139], ["N", 0.6667, 0.8333, 0.5139], ["N", 0.5, 0.0, 0.5139], ["N", 0.6667, 0.3333, 0.5139], ["N", 0.8333, 0.6667, 0.5139], ["N", 0.8333, 0.1667, 0.5139], ["Ga", 0.0, 0.5, 0.4734], ["Ga", 0.1667, 0.8333, 0.4734], ["Ga", 0.0, 0.0, 0.4734], ["Ga", 0.1667, 0.3333, 0.4734], ["Ga", 0.3333, 0.6667, 0.4734], ["Ga", 0.3333, 0.1667, 0.4734], ["Ga", 0.5, 0.5, 0.4734], ["Ga", 0.6667, 0.8333, 0.4734], ["Ga", 0.5, 0.0, 0.4734], ["Ga", 0.6667, 0.3333, 0.4734], ["Ga", 0.8333, 0.6667, 0.4734], ["Ga", 0.8333, 0.1667, 0.4734], ["N", 0.1667, 0.6667, 0.4601], ["N", 0.3333, 1.0, 0.4601], ["N", 0.1667, 0.1667, 0.4601], ["N", 0.3333, 0.5, 0.4601], ["N", 0.5, 0.8333, 0.4601], ["N", 0.5, 0.3333, 0.4601], ["N", 0.6667, 0.6667, 0.4601], ["N", 0.8333, 1.0, 0.4601], ["N", 0.6667, 0.1667, 0.4601], ["N", 0.8333, 0.5, 0.4601], ["N", 0.0, 0.8333, 0.4601], ["N", 1.0, 0.3333, 0.4601], ["Ga", 0.1667, 0.6667, 0.4196], ["Ga", 0.3333, 1.0, 0.4196], ["Ga", 0.1667, 0.1667, 0.4196], ["Ga", 0.3333, 0.5, 0.4196], ["Ga", 0.5, 0.8333, 0.4196], ["Ga", 0.5, 0.3333, 0.4196], ["Ga", 0.6667, 0.6667, 0.4196], ["Ga", 0.8333, 1.0, 0.4196], ["Ga", 0.6667, 0.1667, 0.4196], ["Ga", 0.8333, 0.5, 0.4196], ["Ga", 0.0, 0.8333, 0.4196], ["Ga", 1.0, 0.3333, 0.4196], ["N", 0.0, 0.5, 0.4064], ["N", 0.1667, 0.8333, 0.4064], ["N", 0.0, 0.0, 0.4064], ["N", 0.1667, 0.3333, 0.4064], ["N", 0.3333, 0.6667, 0.4064], ["N", 0.3333, 0.1667, 0.4064], ["N", 0.5, 0.5, 0.4064], ["N", 0.6667, 0.8333, 0.4064], ["N", 0.5, 0.0, 0.4064], ["N", 0.6667, 0.3333, 0.4064], ["N", 0.8333, 0.6667, 0.4064], ["N", 0.8333, 0.1667, 0.4064], ["Ga", 0.0, 0.5, 0.3658], ["Ga", 0.1667, 0.8333, 0.3658], ["Ga", 0.0, 0.0, 0.3658], ["Ga", 0.1667, 0.3333, 0.3658], ["Ga", 0.3333, 0.6667, 0.3658], ["Ga", 0.3333, 0.1667, 0.3658], ["Ga", 0.5, 0.5, 0.3658], ["Ga", 0.6667, 0.8333, 0.3658], ["Ga", 0.5, 0.0, 0.3658], ["Ga", 0.6667, 0.3333, 0.3658], ["Ga", 0.8333, 0.6667, 0.3658], ["Ga", 0.8333, 0.1667, 0.3658], ["N", 0.1667, 0.6667, 0.3526], ["N", 0.3333, 1.0, 0.3526], ["N", 0.1667, 0.1667, 0.3526], ["N", 0.3333, 0.5, 0.3526], ["N", 0.5, 0.8333, 0.3526], ["N", 0.5, 0.3333, 0.3526], ["N", 0.6667, 0.6667, 0.3526], ["N", 0.8333, 1.0, 0.3526], ["N", 0.6667, 0.1667, 0.3526], ["N", 0.8333, 0.5, 0.3526], ["N", 0.0, 0.8333, 0.3526], ["N", 1.0, 0.3333, 0.3526], ["H", 0.3333, 1.0, 0.3315], ["H", 0.1667, 0.1667, 0.3315], ["H", 0.3333, 0.5, 0.3315], ["H", 0.5, 0.8333, 0.3315], ["H", 0.6667, 0.6667, 0.3315], ["H", 0.6667, 0.1667, 0.3315], ["H", 0.8333, 0.5, 0.3315], ["H", 0.0, 0.8333, 0.3315], ["H", 1.0, 0.3333, 0.3315], ["Ga", 0.9958, 0.4968, 0.0021], ["Ga", 0.17, 0.8331, 0.9969], ["Ga", 0.0032, 0.0016, 0.9989], ["Ga", 0.155, 0.3377, 0.9983], ["Ga", 0.3325, 0.6706, 0.9983], ["Ga", 0.3316, 0.1672, 0.0071], ["Ga", 0.4933, 0.4917, 0.9997], ["Ga", 0.6632, 0.8272, 0.001], ["Ga", 0.499, 0.9984, 0.9985], ["Ga", 0.668, 0.3372, 0.9997], ["Ga", 0.8308, 0.6684, 0.9999], ["Ga", 0.8329, 0.1679, 0.9997], ["N", 0.1647, 0.6668, 0.0131], ["N", 0.3328, 0.9997, 0.013], ["N", 0.1657, 0.173, 0.0127], ["N", 0.3293, 0.5003, 0.0113], ["N", 0.5008, 0.834, 0.0134], ["N", 0.5002, 0.3315, 0.0151], ["N", 0.6596, 0.6588, 0.0135], ["N", 0.8336, 0.9983, 0.0122], ["N", 0.6637, 0.1668, 0.012], ["N", 0.8307, 0.5035, 0.0135], ["N", 0.0041, 0.835, 0.0121], ["N", 0.9944, 0.3305, 0.0156], ["Ga", 0.1668, 0.667, 0.0532], ["Ga", 0.3333, 0.9977, 0.054], ["Ga", 0.1645, 0.168, 0.0539], ["Ga", 0.3324, 0.5005, 0.0526], ["Ga", 0.4999, 0.8331, 0.0534], ["Ga", 0.5019, 0.3348, 0.0549], ["Ga", 0.6658, 0.6654, 0.0537], ["Ga", 0.8336, 0.0003, 0.0531], ["Ga", 0.6662, 0.1666, 0.0529], ["Ga", 0.8331, 0.5009, 0.0537], ["Ga", 0.0014, 0.8335, 0.0528], ["Ga", 0.9994, 0.3328, 0.0546], ["N", 0.0, 0.5, 0.067], ["N", 0.1667, 0.8333, 0.067], ["N", 0.0, 0.0, 0.067], ["N", 0.1667, 0.3333, 0.067], ["N", 0.3333, 0.6667, 0.067], ["N", 0.3333, 0.1667, 0.067], ["N", 0.5, 0.5, 0.067], ["N", 0.6667, 0.8333, 0.067], ["N", 0.5, 0.0, 0.067], ["N", 0.6667, 0.3333, 0.067], ["N", 0.8333, 0.6667, 0.067], ["N", 0.8333, 0.1667, 0.067], ["Ga", 0.0, 0.5, 0.1076], ["Ga", 0.1667, 0.8333, 0.1076], ["Ga", 0.0, 0.0, 0.1076], ["Ga", 0.1667, 0.3333, 0.1076], ["Ga", 0.3333, 0.6667, 0.1076], ["Ga", 0.3333, 0.1667, 0.1076], ["Ga", 0.5, 0.5, 0.1076], ["Ga", 0.6667, 0.8333, 0.1076], ["Ga", 0.5, 0.0, 0.1076], ["Ga", 0.6667, 0.3333, 0.1076], ["Ga", 0.8333, 0.6667, 0.1076], ["Ga", 0.8333, 0.1667, 0.1076], ["N", 0.1667, 0.6667, 0.1208], ["N", 0.3333, 1.0, 0.1208], ["N", 0.1667, 0.1667, 0.1208], ["N", 0.3333, 0.5, 0.1208], ["N", 0.5, 0.8333, 0.1208], ["N", 0.5, 0.3333, 0.1208], ["N", 0.6667, 0.6667, 0.1208], ["N", 0.8333, 1.0, 0.1208], ["N", 0.6667, 0.1667, 0.1208], ["N", 0.8333, 0.5, 0.1208], ["N", 0.0, 0.8333, 0.1208], ["N", 1.0, 0.3333, 0.1208], ["Ga", 0.1667, 0.6667, 0.1613], ["Ga", 0.3333, 1.0, 0.1613], ["Ga", 0.1667, 0.1667, 0.1613], ["Ga", 0.3333, 0.5, 0.1613], ["Ga", 0.5, 0.8333, 0.1613], ["Ga", 0.5, 0.3333, 0.1613], ["Ga", 0.6667, 0.6667, 0.1613], ["Ga", 0.8333, 1.0, 0.1613], ["Ga", 0.6667, 0.1667, 0.1613], ["Ga", 0.8333, 0.5, 0.1613], ["Ga", 0.0, 0.8333, 0.1613], ["Ga", 1.0, 0.3333, 0.1613], ["N", 0.0, 0.5, 0.1746], ["N", 0.1667, 0.8333, 0.1746], ["N", 0.0, 0.0, 0.1746], ["N", 0.1667, 0.3333, 0.1746], ["N", 0.3333, 0.6667, 0.1746], ["N", 0.3333, 0.1667, 0.1746], ["N", 0.5, 0.5, 0.1746], ["N", 0.6667, 0.8333, 0.1746], ["N", 0.5, 0.0, 0.1746], ["N", 0.6667, 0.3333, 0.1746], ["N", 0.8333, 0.6667, 0.1746], ["N", 0.8333, 0.1667, 0.1746], ["Ga", 0.0, 0.5, 0.2151], ["Ga", 0.1667, 0.8333, 0.2151], ["Ga", 0.0, 0.0, 0.2151], ["Ga", 0.1667, 0.3333, 0.2151], ["Ga", 0.3333, 0.6667, 0.2151], ["Ga", 0.3333, 0.1667, 0.2151], ["Ga", 0.5, 0.5, 0.2151], ["Ga", 0.6667, 0.8333, 0.2151], ["Ga", 0.5, 0.0, 0.2151], ["Ga", 0.6667, 0.3333, 0.2151], ["Ga", 0.8333, 0.6667, 0.2151], ["Ga", 0.8333, 0.1667, 0.2151], ["N", 0.1667, 0.6667, 0.2284], ["N", 0.3333, 1.0, 0.2284], ["N", 0.1667, 0.1667, 0.2284], ["N", 0.3333, 0.5, 0.2284], ["N", 0.5, 0.8333, 0.2284], ["N", 0.5, 0.3333, 0.2284], ["N", 0.6667, 0.6667, 0.2284], ["N", 0.8333, 1.0, 0.2284], ["N", 0.6667, 0.1667, 0.2284], ["N", 0.8333, 0.5, 0.2284], ["N", 0.0, 0.8333, 0.2284], ["N", 1.0, 0.3333, 0.2284], ["H", 0.3333, 1.0, 0.2495], ["H", 0.1667, 0.1667, 0.2495], ["H", 0.3333, 0.5, 0.2495], ["H", 0.5, 0.8333, 0.2495], ["H", 0.6667, 0.6667, 0.2495], ["H", 0.6667, 0.1667, 0.2495], ["H", 0.8333, 0.5, 0.2495], ["H", 0.0, 0.8333, 0.2495], ["H", 1.0, 0.3333, 0.2495], ["Sr", 0.9984, 0.1582, 0.6472], ["O", 0.6621, 0.1841, 0.658], ["O", 0.9493, 0.3516, 0.9244], ["Sr", 0.365, 0.0565, 0.6555], ["Sr", 0.7154, 0.453, 0.6522], ["O", 0.0065, 0.9818, 0.6165], ["O", 0.2786, 0.044, 0.7166], ["O", 0.0668, 0.2763, 0.8949], ["O", 0.1705, 0.4268, 0.8101], ["O", 0.454, 0.2553, 0.9313], ["Sr", 0.3252, 0.0422, 0.9056], ["B", 0.093, 0.9482, 0.6313], ["O", 0.9955, 0.2493, 0.8371], ["O", 0.8314, 0.4612, 0.8582], ["B", 0.3843, 0.2457, 0.862], ["O", 0.8137, 0.1648, 0.8939], ["B", 0.6872, 0.1913, 0.7879], ["O", 0.7865, 0.1441, 0.6199], ["B", 0.6711, 0.1768, 0.6286], ["O", 0.4521, 0.413, 0.9641], ["O", 0.0812, 0.9838, 0.7478], ["O", 0.777, 0.8398, 0.7923], ["O", 0.8567, 0.7455, 0.8276], ["B", 0.7431, 0.966, 0.7071], ["O", 0.0833, 0.9323, 0.8403], ["B", 0.392, 0.7544, 0.9007], ["O", 0.6818, 0.2655, 0.7636], ["Sr", 0.513, 0.6902, 0.7245], ["O", 0.8957, 0.4875, 0.7705], ["O", 0.708, 0.8128, 0.6185], ["B", 0.8064, 0.8412, 0.8199], ["O", 0.1805, 0.6637, 0.6897], ["B", 0.1513, 0.3805, 0.709], ["O", 0.2742, 0.7274, 0.8165], ["Sr", 0.881, 0.0533, 0.7658], ["B", 0.2203, 0.0714, 0.7398], ["O", 0.3504, 0.9453, 0.7922], ["O", 0.1624, 0.3457, 0.6201], ["O", 0.1163, 0.7527, 0.7867], ["B", 0.4262, 0.3262, 0.6321], ["O", 0.0867, 0.3364, 0.6837], ["O", 0.5312, 0.0493, 0.619], ["O", 0.6831, 0.4779, 0.7795], ["B", 0.7899, 0.7959, 0.9531], ["O", 0.8309, 0.7077, 0.9628], ["O", 0.712, 0.261, 0.8121], ["Sr", 0.4506, 0.3297, 0.7128], ["O", 0.866, 0.888, 0.9314], ["O", 0.7228, 0.4197, 0.7063], ["O", 0.2186, 0.8423, 0.9599], ["B", 0.7681, 0.7426, 0.6295], ["O", 0.6709, 0.0613, 0.7843], ["B", 0.0782, 0.2848, 0.8138], ["O", 0.3369, 0.7057, 0.9613], ["O", 0.0992, 0.0231, 0.9148], ["Sr", 0.6663, 0.9724, 0.9293], ["O", 0.6821, 0.8122, 0.963], ["Sr", 0.2331, 0.0791, 0.8026], ["Sr", 0.4616, 0.9914, 0.7472], ["B", 0.9106, 0.5814, 0.8727], ["O", 0.0787, 0.1906, 0.7953], ["O", 0.5194, 0.5387, 0.7982], ["Sr", 0.2386, 0.2849, 0.9296], ["O", 0.6937, 0.3072, 0.6155], ["Sr", 0.4959, 0.7741, 0.7983], ["Sr", 0.0104, 0.0627, 0.8698], ["B", 0.0682, 0.5874, 0.6768], ["O", 0.3504, 0.8361, 0.9203], ["O", 0.3059, 0.1915, 0.7547], ["O", 0.5261, 0.5058, 0.7496], ["O", 0.4913, 0.4581, 0.6199], ["B", 0.9441, 0.2612, 0.9037], ["O", 0.1147, 0.9875, 0.6583], ["B", 0.0103, 0.9762, 0.9363], ["Sr", 0.0251, 0.5368, 0.818], ["Sr", 0.7408, 0.1121, 0.8447], ["O", 0.5528, 0.6945, 0.6741], ["O", 0.1036, 0.3393, 0.9616], ["O", 0.7779, 0.7338, 0.6588], ["Sr", 0.7237, 0.3552, 0.9105], ["O", 0.2958, 0.4395, 0.7115], ["Sr", 0.1236, 0.6174, 0.743], ["B", 0.9854, 0.7971, 0.8418], ["O", 0.2884, 0.6218, 0.8947], ["B", 0.5706, 0.5084, 0.7757], ["O", 0.8469, 0.1931, 0.9621], ["O", 0.1642, 0.8867, 0.6196], ["B", 0.3489, 0.8371, 0.9519], ["O", 0.4948, 0.2286, 0.8706], ["O", 0.8293, 0.0263, 0.6844], ["O", 0.6294, 0.9841, 0.7111], ["B", 0.7716, 0.5581, 0.7093], ["O", 0.5235, 0.8267, 0.8916], ["O", 0.9112, 0.5898, 0.9003], ["Sr", 0.312, 0.5123, 0.654], ["O", 0.3762, 0.7053, 0.6228], ["O", 0.6708, 0.5965, 0.6978], ["B", 0.9655, 0.3313, 0.9547], ["B", 0.7566, 0.4106, 0.7701], ["O", 0.9648, 0.4544, 0.9658], ["O", 0.0061, 0.7021, 0.8567], ["B", 0.5156, 0.3415, 0.953], ["Sr", 0.1094, 0.6176, 0.9284], ["O", 0.8926, 0.6598, 0.72], ["Sr", 0.8289, 0.2646, 0.6974], ["O", 0.9537, 0.5069, 0.6651], ["O", 0.058, 0.029, 0.9622], ["O", 0.3762, 0.739, 0.7541], ["Sr", 0.6267, 0.4142, 0.8305], ["O", 0.8154, 0.6649, 0.6166], ["O", 0.0725, 0.3704, 0.7325], ["O", 0.6418, 0.359, 0.9625], ["O", 0.3721, 0.2761, 0.8346], ["O", 0.3526, 0.2017, 0.618], ["B", 0.2499, 0.8102, 0.7989], ["Sr", 0.2441, 0.4344, 0.861], ["Sr", 0.2695, 0.3908, 0.7669], ["Sr", 0.9832, 0.8995, 0.7006], ["O", 0.7897, 0.919, 0.8392], ["O", 0.4789, 0.9654, 0.9609], ["O", 0.2845, 0.2383, 0.8803], ["Sr", 0.9042, 0.7337, 0.7699], ["B", 0.6634, 0.678, 0.6768], ["O", 0.7735, 0.8898, 0.7258], ["Sr", 0.6014, 0.9115, 0.6496], ["O", 0.4436, 0.319, 0.6601]]}, "definitions": "The barrier for holes is the channel's valence edge less the insulator's, and that for electrons is the insulator's conduction edge less the channel's. By our own rule, the glass's valence edge passes over one filled level for every 20 anions, which in oxides usually puts it 0.2 to 0.7 eV under the highest, and with nitrogen can put it further. Its conduction edge passes over up to as many empty levels that are spread over fewer than ten atoms.", "run_times": ["r²SCAN and HSE06 on the channel's crystal (4 atoms): 11 s on 16 vCPUs (Intel Xeon).", "melt, quench and vibrations of the glass with PET-MAD, 6 runs (117 atoms): 2,378 to 2,568 s each on 4 vCPUs (AMD EPYC).", "r²SCAN relaxation of the glass in the DFT code, 6 runs (117 atoms): 240 to 799 s each on 16 vCPUs (AMD EPYC, Intel Xeon).", "levels of the glass in the DFT code, once with HSE06 and twice with dielectric-dependent PBE0, 6 runs (117 atoms): 255 to 711 s each on 16 vCPUs (AMD EPYC, Intel Xeon).", "melt and quench of the insulator on the channel with PET-MAD, 10 runs (294 atoms): 847 to 1,697 s each on 16 vCPUs (AMD EPYC, Intel Xeon).", "r²SCAN relaxation of the stack in the DFT code, 10 runs (384 atoms): 709 to 1,377 s each on 16 vCPUs (Intel Xeon)."]}